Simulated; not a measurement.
{"formula": "Cu3Fe4AmO12", "space_group": "Im-3", "property": "band gap", "method": {"name": "HSE06, without phonons or spin–orbit coupling", "program": "our DFT code", "known_error": "We have no test on such magnets, and in our tests on four magnetic dioxides of actinides HSE06 missed the measured gap by 0.3 eV on average."}, "notes": ["Whether the gap is direct is judged in the zone of the magnetic cell, which is twice as large as the crystal's primitive cell and folds its bands.", "With americium this gap may depend on the code: in our one test, of its diiodide, VASP's was 0.4 eV narrower than our DFT code's.", "HSE06 can hold up moments and open a false gap in a compound that is really a metal, as many with one d electron or a mixed valence are.", "HSE06 with spin–orbit coupling isn't set up here for magnets.", "Spin–orbit coupling, which is left out, splits a partly filled f shell, and may change this gap markedly.", "The remaining notes are on the crystal's structure and ground state.", "Nearly all the compounds of Am from which the hull is built are copies of like elements' compounds, so a missing competing phase is likelier than usual.", "r²SCAN binds monovalent Cu in oxides too weakly against divalent Cu and the metal, by about 0.1 eV for each Cu atom in our test against measurement. So it makes Cu₂O unstable against CuO and Cu, though the real one is stable.", "A partly filled 5f shell has several states in r²SCAN, and a calculation can end in one that is up to 0.1 eV per atom above the lowest, with another gap and another ranking of the magnetic orders. In our tests against measurement, r²SCAN bound trivalent americium too weakly, by about 0.8 eV for each Am atom, and tetravalent by 0.4. So it can make americium divalent where it really isn't.", "The ground state's moments on americium are the spins alone, without the orbital moments that spin–orbit coupling brings. In trivalent americium, the usual kind, the orbital moment cancels the spin, so americium may really have no moment.", "r²SCAN+U can choose the wrong magnetic order, or give one to a crystal that really has none."], "caution": "Some of these results are doubtful; see the notes after them.", "values": {"band_gap_eV": 1.2, "gap_type": "indirect, but nearly direct", "least_direct_gap_eV": 1.21, "band_gap_with_spin_orbit_eV": null, "sizes_of_the_largest_moments_within_atomic_spheres_μB": {"Am": 5.59, "Fe": 3.97}}, "structure": {"cell": {"a": 7.393}, "sites": [["Cu", "6b", 0, 0.5, 0.5], ["Fe", "8c", 0.25, 0.25, 0.25], ["Am", "2a", 0, 0, 0], ["O", "24g", 0, 0.1654, 0.307]], "relaxed_in": "r²SCAN+U (U = 2.5 eV on Fe)", "starting_structure": "a guess, made by putting other elements into another crystal's structure, with its cell estimated from like compounds, by learned potentials and a fit to DFT's volumes"}, "ground_state": {"method": "r²SCAN+U", "program": "our DFT code", "energy_above_hull_meV_per_atom": 43, "band_gap_eV": 0.0, "band_gap_with_spin_orbit_eV": 0.0, "magnetic_order": "antiferromagnetic"}, "notes_on_the_results": {"notes": ["HSE06's state is the lower of two that were found with the d or f orbitals filled differently, by 40 meV per atom.", "The structure was relaxed as a metal's, since r²SCAN+U leaves it no gap.", "The remaining notes are on the crystal's structure and ground state.", "The ground state's Fermi level lies about 0.1 eV above a gap of about 0.5 eV, with 4 electrons between them for every 40 atoms. r²SCAN puts the filled 5f levels of americium too high and the empty ones too low, which can close a gap.", "The crystal comes out as a metal with its U, which suits insulators: a U favours moments, and an order of charges or orbitals that would open a gap can be missed.", "Spin–orbit coupling takes the ground state's density of states at the Fermi level from 0.61 to 0.33 per eV per atom. So large a change may come from a sharp peak, and is then unreliable."]}, "run_times": {"this_property": ["Our DFT code, HSE06 single point with band energies, 3 runs (40 atoms, 54 k-points, spin-polarised): from 21 min (bands at 7 k-points) to 22 min (bands at 6 k-points) on 32 vCPUs, summing to 65 min.", "Our DFT code, PBEsol+U single point, 4 runs (40 atoms, 2×2×2 k-mesh, spin-polarised): 33 s to 2.3 min each on 4 vCPUs (Intel Xeon), summing to 4.2 min.", "Our DFT code, PBEsol+U single point (40 atoms, 2×2×2 k-mesh, spin-polarised): 2.7 min on 16 vCPUs (Intel Xeon).", "Our DFT code, PBEsol+U search for the lowest filling of the orbitals (40 atoms, 2×2×2 k-mesh, spin-polarised, light settings): 2.9 min on 16 vCPUs (Intel Xeon).", "Together these used 36 vCPU-hours."]}}